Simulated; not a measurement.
{"material": "amorphous Si₄₀Al₃₃Hf₂₇ oxide", "family": "amorphous high-κ oxides", "design": {"base": "Al", "second": "Si", "second_percent": 40, "third": "Hf", "third_percent": 27, "fourth": null, "fourth_percent": 0, "nitrogen": 0}, "nominal_atomic_percent": {"Al": 11.64, "Hf": 9.52, "O": 64.73, "Si": 14.11}, "method": "One cell of this glass, which learned potentials quenched from the melt and DFT then relaxed. One cell's values scatter about the glass's. Springs kept the hot anions from pairing. So fast a quench leaves more disorder than a real glass has, and the composition may really crystallise or unmix. VASP then calculated the cells in r²SCAN+rVV10 at one k-point, without spin. A cell counts as relaxed if no force is over 0.15 eV/Å. A learned potential proposes how the ions follow a strain or a field, and directions in which it slides are pinned. That can leave one cell's modulus a fifth too high. The moduli are Voigt's averages, an upper bound. Neighbours are counted within 1.32 times the cation's usual distance to its three nearest anions, and their means are over the cations. The mean bond length averages each kind of bond's median. The formation energy is from the elements' crystals and molecules, whose runs had their own cutoff and k-meshes, with no correction. The electrons' responses are plain r²SCAN's. The spectrum is of independent electrons on a finer mesh, with the empty bands raised by HSE06's shift. Tauc's line is fitted where α is 30,000 to 200,000 per cm, and no gap is given where it ends well below the cells' lowest transitions. The index is at 633 nm, from ε∞ in a finite field, with that spectrum's dispersion.", "check_against_measurements": {"summary": "Against measurements on dense films and bulk glasses of oxides and oxynitrides, this method's mean error, and its root-mean-square error in a change, were: density 1% low and 5% (45 cases); Young's modulus 18% low and 21% (29 cases); index 1% high and 3% (34 cases); dielectric constant κ 3% low and 37% (76 cases); Tauc gap 13% low and 23% (31 cases, and 1 with no value). Over amorphous materials of all sorts, they were 1% high and 2% for 50 bond lengths, and 1% high and 13% for 53 coordination numbers. No formation energy or thermal conductivity was compared.", "properties": {"density": {"bar": "met", "least_change_taken_as_resolved": "12%"}, "Young's modulus": {"bar": "missed, with an error in a change of 21% (23% among films), against a bar of 11% and 64% for predicting no change", "least_change_taken_as_resolved": "26%"}, "refractive index": {"bar": "missed, with an error in a change of 4.1% among films, against a bar of 3.5% and 19% for predicting no change", "least_change_taken_as_resolved": "7%"}, "dielectric constant κ": {"bar": "missed, with an error in a change of 37% (45% among films), against a bar of 15% and 90% for predicting no change", "least_change_taken_as_resolved": "57%"}, "Tauc gap": {"bar": "missed, with an error in a change of 23%, against a bar of 9% and 39% for predicting no change", "least_change_taken_as_resolved": "26%"}, "mean bond length": {"bar": "missed, with an error in a change of 2.7% among films, against a bar of 2% and 22% for predicting no change", "least_change_taken_as_resolved": "4%"}, "mean coordination number": {"bar": "missed, with an error in a change of 13% (15% among films), against a bar of 10% and 69% for predicting no change", "least_change_taken_as_resolved": "17%"}}}, "atoms_in_the_cell": {"Al": 12, "Hf": 10, "O": 66, "Si": 14}, "density_g_per_cm3": 4.302, "youngs_modulus_gpa": 95.407, "mean_coordination": 4.667, "mean_bond_length_angstrom": 1.836, "formation_energy_ev_per_atom": -3.213, "static_dielectric_constant": 7.027, "refractive_index": 1.671, "tauc_gap_ev": 6.091, "bulk_modulus_gpa": 71.03, "shear_modulus_gpa": 37.381, "electronic_dielectric_constant": 2.744, "hse06_gap_between_levels_at_gamma_ev": 5.58, "failures": [], "structure_from_the_learned_potential": {"cubic_cell_side_angstrom": 11.138, "positions_angstrom": {"Al": [[7.871, 10.407, 3.748], [9.903, 0.407, 10.093], [7.763, 3.859, 0.811], [5.122, 0.668, 4.884], [1.591, 5.461, 2.758], [4.051, 5.443, 4.762], [5.04, 1.493, 7.663], [5.403, 3.466, 9.945], [9.956, 10.785, 6.96], [9.158, 9.348, 0.783], [2.374, 7.901, 9.161], [6.241, 5.566, 2.244]], "Hf": [[5.903, 8.4, 4.37], [11.091, 2.459, 7.934], [8.755, 7.578, 3.071], [1.825, 4.646, 10.526], [1.435, 10.436, 0.071], [10.845, 6.216, 8.782], [8.251, 6.877, 10.642], [9.081, 4.972, 5.734], [8.024, 3.862, 8.501], [3.116, 7.415, 1.635]], "O": [[5.892, 0.282, 6.629], [1.671, 9.492, 3.823], [1.054, 7.158, 2.572], [5.684, 10.687, 11.032], [10.331, 8.741, 3.498], [3.756, 7.758, 8.028], [9.111, 2.833, 0.994], [4.128, 8.645, 3.165], [4.814, 6.855, 5.587], [9.336, 7.626, 1.125], [2.306, 5.56, 1.14], [2.137, 9.08, 1.186], [7.514, 4.923, 6.897], [8.978, 5.335, 9.431], [6.448, 3.67, 1.942], [9.079, 3.245, 4.781], [0.096, 4.125, 0.233], [3.29, 4.31, 5.804], [6.12, 10.428, 4.154], [9.817, 7.626, 9.636], [4.001, 2.754, 2.223], [10.575, 0.395, 8.473], [3.625, 9.099, 5.654], [9.75, 3.738, 7.269], [6.434, 9.936, 8.75], [1.412, 6.552, 9.905], [4.264, 0.686, 8.997], [7.055, 3.892, 10.347], [2.143, 2.277, 4.561], [1.057, 7.594, 7.79], [5.143, 2.123, 11.002], [4.991, 6.265, 1.179], [9.596, 2.659, 9.564], [5.952, 2.852, 8.341], [1.677, 1.723, 2.028], [8.276, 9.853, 2.169], [7.755, 8.965, 10.825], [2.659, 2.924, 10.999], [10.864, 1.657, 3.658], [0.685, 4.257, 8.834], [8.278, 10.336, 6.956], [4.34, 4.914, 10.071], [0.848, 7.407, 5.131], [8.172, 0.258, 10.204], [5.958, 8.771, 6.562], [3.269, 0.534, 0.432], [9.202, 6.006, 4.066], [4.104, 1.829, 6.211], [3.064, 6.093, 3.503], [0.014, 1.415, 10.945], [8.573, 0.651, 4.385], [10.744, 9.347, 6.441], [7.763, 5.602, 1.179], [6.643, 7.035, 3.143], [5.284, 4.681, 3.693], [10.277, 1.279, 6.207], [6.312, 6.754, 10.018], [1.737, 2.483, 7.118], [0.818, 4.031, 3.206], [1.952, 9.554, 9.642], [3.657, 0.05, 4.134], [3.679, 7.48, 10.667], [5.79, 2.038, 4.047], [7.881, 8.757, 4.523], [10.186, 6.562, 6.794], [10.499, 10.165, 0.007]], "Si": [[2.792, 2.784, 5.937], [0.663, 8.229, 3.737], [5.351, 3.143, 3.031], [4.401, 8.064, 6.651], [9.653, 1.751, 4.725], [2.998, 2.067, 1.155], [4.625, 0.676, 10.556], [1.081, 2.453, 3.371], [7.024, 10.269, 10.21], [6.743, 10.123, 7.197], [0.112, 7.845, 6.503], [3.222, 9.677, 4.146], [10.328, 2.836, 11.09], [4.895, 6.375, 10.646]]}}, "structure_relaxed_by_dft": {"cubic_cell_side_angstrom": 11.115, "positions_angstrom": {"Al": [[7.851, 10.361, 3.748], [9.859, 0.443, 10.072], [7.77, 3.864, 0.823], [5.117, 0.673, 4.878], [1.592, 5.465, 2.742], [4.038, 5.431, 4.75], [5.034, 1.482, 7.644], [5.393, 3.456, 9.928], [9.957, 10.761, 6.948], [9.129, 9.33, 0.786], [2.35, 7.896, 9.135], [6.207, 5.555, 2.227]], "Hf": [[5.867, 8.382, 4.356], [11.084, 2.439, 7.929], [8.706, 7.523, 3.041], [1.866, 4.65, 10.489], [1.402, 10.441, 0.049], [10.819, 6.185, 8.758], [8.243, 6.87, 10.602], [9.048, 4.964, 5.747], [8.026, 3.843, 8.514], [3.098, 7.427, 1.616]], "O": [[5.887, 0.275, 6.613], [1.656, 9.482, 3.833], [1.063, 7.162, 2.539], [5.646, 10.639, 11.021], [10.283, 8.702, 3.476], [3.742, 7.743, 8.008], [9.116, 2.832, 1.001], [4.111, 8.65, 3.123], [4.813, 6.83, 5.573], [9.335, 7.61, 1.1], [2.314, 5.549, 1.129], [2.112, 9.098, 1.178], [7.503, 4.942, 6.942], [9.004, 5.278, 9.485], [6.438, 3.667, 1.931], [9.019, 3.23, 4.796], [0.136, 4.125, 0.241], [3.281, 4.305, 5.806], [6.102, 10.401, 4.161], [9.767, 7.623, 9.549], [3.996, 2.737, 2.229], [10.563, 0.389, 8.463], [3.677, 9.082, 5.606], [9.75, 3.745, 7.271], [6.408, 9.912, 8.733], [1.384, 6.554, 9.889], [4.242, 0.696, 8.979], [7.037, 3.899, 10.344], [2.12, 2.273, 4.566], [1.071, 7.562, 7.761], [5.155, 2.108, 10.987], [4.969, 6.259, 1.16], [9.594, 2.609, 9.564], [5.958, 2.829, 8.331], [1.658, 1.74, 2.031], [8.229, 9.816, 2.163], [7.73, 8.943, 10.802], [2.667, 2.913, 10.968], [10.821, 1.665, 3.651], [0.696, 4.232, 8.824], [8.277, 10.32, 6.956], [4.315, 4.903, 10.034], [0.848, 7.375, 5.101], [8.125, 0.279, 10.177], [5.965, 8.738, 6.553], [3.248, 0.534, 0.434], [9.193, 5.981, 4.068], [4.115, 1.825, 6.184], [3.066, 6.093, 3.487], [0.056, 1.408, 10.925], [8.555, 0.622, 4.399], [10.733, 9.322, 6.414], [7.747, 5.611, 1.192], [6.605, 7.016, 3.128], [5.267, 4.668, 3.683], [10.262, 1.289, 6.205], [6.299, 6.733, 9.98], [1.763, 2.463, 7.135], [0.81, 4.045, 3.217], [1.935, 9.556, 9.6], [3.649, 0.075, 4.112], [3.654, 7.475, 10.625], [5.812, 2.03, 4.042], [7.853, 8.711, 4.505], [10.171, 6.534, 6.774], [10.443, 10.164, 0.003]], "Si": [[2.792, 2.773, 5.934], [0.648, 8.217, 3.716], [5.353, 3.131, 3.027], [4.408, 8.038, 6.638], [9.617, 1.743, 4.727], [2.985, 2.063, 1.161], [4.604, 0.669, 10.542], [1.064, 2.464, 3.374], [6.994, 10.246, 10.195], [6.74, 10.093, 7.182], [0.121, 7.816, 6.478], [3.214, 9.679, 4.116], [10.349, 2.834, 11.089], [4.875, 6.37, 10.607]]}}, "run_times": ["melt and quench on the learned potential PET-MAD-S 1.6 (with VASP's single points, to correct its pressure), 6 runs (97 to 102 atoms): 4,278 to 4,671 s each on 4 vCPUs (AMD EPYC).", "r²SCAN+rVV10 relaxation in VASP, 6 runs (97 to 102 atoms): 226 to 598 s each on 16 vCPUs (AMD EPYC, Intel Xeon).", "r²SCAN response to a field in VASP, 4 runs (99 to 102 atoms): 719 to 2,348 s each on 16 vCPUs (AMD EPYC, Intel Xeon).", "r²SCAN+rVV10 force constants in VASP, 4 runs (99 to 102 atoms): 577 to 912 s each on 16 vCPUs (AMD EPYC).", "r²SCAN+rVV10 elastic constants in VASP, 6 runs (97 to 102 atoms): 557 to 1,780 s each on 16 vCPUs (AMD EPYC, Intel Xeon).", "HSE06 levels in VASP, 4 runs (99 to 102 atoms): 119 to 244 s each on 16 vCPUs (AMD EPYC, Intel Xeon).", "r²SCAN optical spectrum in VASP, 4 runs (99 to 102 atoms): 475 to 1,101 s each on 16 vCPUs (AMD EPYC, Intel Xeon)."]}